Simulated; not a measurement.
{"material": "Pm-3n V₃Sb(110) on Im-3m V(110)", "family": "joints between two conductors", "design": {"substrate": "V", "film": "V3Sb", "fit": 1}, "method": "One abrupt interface between two stoichiometric slabs in vacuum, at 0 K, with the film strained to the substrate. Indices are on the axes of each space group's standard setting. Each crystal was relaxed beforehand in r²SCAN+rVV10 in VASP. The learned potential PET-MAD ranked its faces and endings, and with D3 chose the arrangement, and but for magnetic metals and some other magnets set the film's thinning and inner displacements and each slab's far face, which DFT holds as they are. r²SCAN+rVV10 in our DFT code (PAW, 480 eV, dipole correction) relaxed up to 6 Å on each side of the interface, and the same atoms of each slab alone, for up to three pairs of endings. The values are those of the pair with the highest work of separation less the cost of its two cuts, which is the potential's less what the bare slabs gain in DFT.", "check_against_measurements": {"summary": "The works were compared with published values for 30 pairs. The 6 pairs of solid elements, whose values rest on estimated surface energies, were 0.27 J/m² off (root mean square), but the 24 of a metal on a carbide, nitride or boride, mostly measured as liquid drops and then raised by 28% (the median by which the solid metals' calculated surface energies exceed their liquids' measured surface tensions), were 1.3 J/m² too high on average, and their differences hardly beat predicting none (1.15 against 1.26 J/m²). The work functions of 41 faces, nearly all of elements, were 0.31 eV off, and 0.11 eV too low on average. Works between other compounds, and the distance, are unchecked. About a fifth of the library was added after this comparison: most of its magnets, ordered alloys and semimetals, every crystal of over 24 atoms, and those with Pr, Nd or a noble gas.", "properties": {"work of separation": {"bar": "missed, with an error in a change of 1.18 J/m², against a bar of 0.45 and 1.44 for predicting no change", "least_change_taken_as_resolved": "1.45 J/m²"}, "contact potential": {"bar": "missed, with an error in a change of 0.41 eV, against a bar of 0.30 and 0.82 for predicting no change", "least_change_taken_as_resolved": "0.45 eV"}}}, "warnings": ["V is taken to have no magnetic order, and so has no spin here, whether or not r²SCAN would give it a moment.", "Nothing tests how far the two crystals would react in time, or whether this interface could be grown. Other faces, endings or oxygen contents can give very different values."], "substrate": {"formula": "V", "space_group": "Im-3m", "lattice_lengths_A": [2.979, 2.979, 2.979], "face": "(110)", "cells_in_the_ending": 1, "outer_planes_before_relaxing": "V, V at 2.1 Å", "bare_work_function_eV": 4.95}, "film": {"formula": "V3Sb", "space_group": "Pm-3n", "lattice_lengths_A": [4.899, 4.899, 4.899], "face": "(110)", "cells_in_the_ending": 1, "outer_planes_before_relaxing": "V₂, V₂ at 0.9 Å, V₂ at 1.7 Å, Sb₂ at 2.6 Å", "on_the_relaxed_bare_face": "each element's outermost atom lies at a depth of 0.0 Å for V and 2.5 Å for Sb", "note": "The lattice lengths are the unstrained crystal's, and the bare levels the strained film's.", "bare_work_function_eV": 3.8}, "fit": "2 cells of V₃Sb(110) on 11 of V(110), with [001] along [1-13], in 69.0 Å² and 130 atoms; the film is strained by +0.8% and +0.8% in the plane and −0.5% along its normal", "values": {"work_of_separation_J_per_m2": 5.23, "shortest_distance_across_A": 2.13, "contact_potential_eV": -1.15}, "standard_errors": {}, "definitions": {"work_of_separation_J_per_m2": "The energy to part the interface into two relaxed slabs, with the film still strained.", "shortest_distance_across_A": "The shortest distance between an atom of the substrate and one of the film.", "contact_potential_eV": "The film's work function less the substrate's, on the bare faces that join."}, "search": ["the learned potential PET-MAD, with D3's dispersion, relaxed 30 placings of 3 pairs of endings, and has a work of separation of 5.86 J/m² for this one", "V₃Sb ends, before relaxing and in one cell of its face, in V₂, V₂ at 0.9 Å, V₂ at 1.7 Å, Sb₂ at 2.6 Å"], "other_endings": ["in the same DFT with V₃Sb ending in Sb, V₂ at 0.9 Å, V₂ at 1.7 Å, V₂ at 2.6 Å (the cut goes through a plane of Sb₂, and leaves it partly filled, with Sb), which ranks 1.11 J/m² behind: contact potential −0.48 eV and work of separation 4.14 J/m², with a bare work function of 4.47 eV for V₃Sb and V–V nearest across (its joined cell's furthest atom, of V, moved 1.86 Å; less sure, for a rearranged joined cell)"], "bonding": "shortest distance across 2.13 Å (V–V, the film's atom first); contacts within 1.17 times their covalent radii and 0.7 Å of both atoms' shortest: V–V 52.2 per nm² at 2.13–3.10 Å", "structure": {"cell_A": [[0.86, 4.864, 0.0], [-13.759, 2.432, 0.0], [0.0, 0.0, 38.4]], "symbols": "V V V V V V V V V V V V V V V V V V V V V V V V V V V V V V V V V V V V V V V V V V V V V V V V V V V V V V V V V V V V V V V V V V Sb Sb V V V V V V Sb Sb V V V V V V Sb Sb V V V V V V Sb Sb V V V V V V Sb Sb V V V V V V Sb Sb V V V V V V Sb Sb V V V V V V Sb Sb V V V V V V", "substrate_atoms": 66, "positions_from_the_learned_potential_A": [[-10.32, 3.64, 6.82], [-11.18, 2.42, 8.79], [-10.32, 3.65, 10.92], [-11.14, 2.4, 12.97], [-10.35, 3.46, 15.14], [-11.25, 2.22, 17.64], [-11.18, 6.07, 6.82], [-12.04, 4.86, 8.79], [-11.18, 6.08, 10.92], [-12.02, 4.87, 12.93], [-11.13, 6.06, 14.97], [-12.03, 5.05, 16.77], [-7.74, 3.64, 6.82], [-8.6, 2.42, 8.79], [-7.74, 3.65, 10.92], [-8.58, 2.36, 13.05], [-7.79, 3.53, 15.16], [-8.79, 2.12, 17.24], [-8.6, 6.07, 6.82], [-9.46, 4.86, 8.79], [-8.6, 6.08, 10.92], [-9.42, 4.8, 13.04], [-8.63, 5.9, 15.17], [-9.6, 4.58, 17.25], [-5.16, 3.64, 6.82], [-6.02, 2.42, 8.79], [-5.16, 3.65, 10.92], [-6.02, 2.43, 13.06], [-5.07, 3.72, 15.19], [-6.0, 2.41, 16.95], [-6.02, 6.07, 6.82], [-6.88, 4.86, 8.79], [-6.02, 6.08, 10.92], [-6.85, 4.82, 13.05], [-6.09, 5.98, 15.19], [-7.14, 4.41, 17.57], [-2.58, 3.64, 6.82], [-3.44, 2.42, 8.79], [-2.58, 3.65, 10.92], [-3.46, 2.49, 13.04], [-2.52, 3.8, 15.16], [-3.2, 2.69, 17.23], [-4.3, 1.2, 6.82], [-4.3, 4.86, 8.79], [-4.3, 1.21, 10.92], [-4.32, 4.89, 13.05], [-4.24, 1.29, 15.16], [-4.01, 5.25, 17.57], [-12.9, 3.64, 6.82], [-12.9, 7.29, 8.79], [-12.9, 3.65, 10.92], [-0.02, 0.02, 12.95], [-12.89, 3.7, 14.85], [-13.54, 2.74, 16.78], [0.0, 3.64, 6.82], [-0.86, 2.42, 8.79], [-0.0, 3.65, 10.92], [-0.9, 2.48, 12.96], [-0.04, 3.74, 14.99], [-0.71, 2.61, 17.58], [-1.72, 1.2, 6.82], [-1.72, 4.86, 8.79], [-1.72, 1.21, 10.92], [-1.76, 4.92, 13.03], [-1.7, 1.39, 15.09], [-1.51, 5.11, 17.21], [-7.5, 3.88, 31.58], [-4.51, 0.85, 31.58], [-1.9, 0.38, 30.68], [-3.24, 3.13, 30.68], [-5.58, 4.8, 29.8], [-6.01, 2.37, 29.8], [-3.59, 0.68, 29.02], [-1.55, 2.83, 29.01], [-4.07, 3.28, 28.11], [-7.94, 1.45, 28.11], [-5.38, 1.0, 27.29], [-6.63, 3.73, 27.3], [-2.14, 4.19, 26.42], [-2.56, 1.76, 26.42], [-7.07, 1.3, 25.55], [-4.93, 3.43, 25.55], [-7.51, 3.88, 24.7], [-4.5, 0.84, 24.7], [-1.93, 0.39, 23.87], [-3.21, 3.12, 23.88], [-5.57, 4.8, 23.0], [-6.0, 2.37, 23.02], [-3.65, 0.66, 22.13], [-1.49, 2.79, 22.12], [-4.07, 3.25, 21.33], [-7.94, 1.48, 21.33], [-5.34, 0.98, 20.37], [-6.67, 3.76, 20.37], [-2.15, 4.07, 19.51], [-2.63, 1.65, 19.51], [-7.12, 1.48, 18.82], [-4.87, 3.3, 18.82], [-0.62, 2.67, 31.58], [-11.39, 2.06, 31.58], [-8.77, 1.6, 30.68], [-10.12, 4.35, 30.68], [-12.46, 6.01, 29.8], [-12.89, 3.58, 29.8], [-10.47, 1.9, 29.02], [-8.42, 4.05, 29.01], [-10.95, 4.49, 28.11], [-1.06, 0.24, 28.11], [-12.25, 2.22, 27.29], [0.24, 2.52, 27.3], [-9.02, 5.41, 26.42], [-9.44, 2.97, 26.42], [-0.19, 0.08, 25.55], [-11.81, 4.65, 25.55], [-0.63, 2.67, 24.7], [-11.38, 2.06, 24.7], [-8.8, 1.61, 23.88], [-10.08, 4.34, 23.87], [-12.45, 6.01, 23.0], [-12.89, 3.58, 22.99], [-10.52, 1.94, 22.12], [-8.36, 4.07, 22.13], [-10.93, 4.53, 21.3], [-1.09, 0.21, 21.31], [-12.19, 2.23, 20.35], [0.17, 2.48, 20.36], [-9.01, 5.54, 19.53], [-9.38, 3.09, 19.54], [0.54, 4.75, 18.8], [-11.84, 4.54, 18.8]], "relaxed_positions_A": [[-10.32, 3.64, 6.82], [-11.18, 2.42, 8.79], [-10.32, 3.65, 10.92], [-11.12, 2.39, 12.96], [-10.34, 3.47, 15.19], [-11.22, 2.2, 17.77], [-11.18, 6.07, 6.82], [-12.04, 4.86, 8.79], [-11.18, 6.08, 10.92], [-11.99, 4.88, 12.9], [-11.1, 6.09, 14.97], [-12.02, 5.12, 16.76], [-7.74, 3.64, 6.82], [-8.6, 2.42, 8.79], [-7.74, 3.65, 10.92], [-8.56, 2.37, 13.04], [-7.79, 3.54, 15.21], [-8.75, 2.06, 17.27], [-8.6, 6.07, 6.82], [-9.46, 4.86, 8.79], [-8.6, 6.08, 10.92], [-9.39, 4.78, 13.05], [-8.65, 5.9, 15.18], [-9.62, 4.54, 17.27], [-5.16, 3.64, 6.82], [-6.02, 2.42, 8.79], [-5.16, 3.65, 10.92], [-6.02, 2.44, 13.04], [-5.03, 3.77, 15.24], [-5.98, 2.32, 16.84], [-6.02, 6.07, 6.82], [-6.88, 4.86, 8.79], [-6.02, 6.08, 10.92], [-6.86, 4.83, 13.04], [-6.16, 5.98, 15.13], [-7.17, 4.29, 17.71], [-2.58, 3.64, 6.82], [-3.44, 2.42, 8.79], [-2.58, 3.65, 10.92], [-3.5, 2.49, 13.03], [-2.5, 3.81, 15.17], [-3.19, 2.71, 17.28], [-4.3, 1.2, 6.82], [-4.3, 4.86, 8.79], [-4.3, 1.21, 10.92], [-4.32, 4.9, 13.06], [-4.2, 1.29, 15.2], [-3.86, 5.33, 17.76], [-12.9, 3.64, 6.82], [-12.9, 7.29, 8.79], [-12.9, 3.65, 10.92], [-0.03, 0.02, 12.91], [-12.89, 3.77, 14.76], [-13.41, 2.84, 16.72], [0.0, 3.64, 6.82], [-0.86, 2.42, 8.79], [-0.0, 3.65, 10.92], [-0.92, 2.5, 12.95], [-0.05, 3.79, 14.95], [-0.7, 2.68, 17.62], [-1.72, 1.2, 6.82], [-1.72, 4.86, 8.79], [-1.72, 1.21, 10.92], [-1.79, 4.94, 13.03], [-1.7, 1.38, 15.1], [-1.43, 5.15, 17.23], [-7.49, 3.89, 31.65], [-4.5, 0.85, 31.65], [-1.88, 0.39, 30.76], [-3.23, 3.14, 30.76], [-5.57, 4.8, 29.87], [-5.99, 2.37, 29.87], [-3.58, 0.69, 29.09], [-1.53, 2.84, 29.09], [-4.06, 3.28, 28.19], [-7.93, 1.46, 28.19], [-5.36, 1.01, 27.37], [-6.62, 3.74, 27.37], [-2.12, 4.2, 26.5], [-2.55, 1.76, 26.5], [-7.06, 1.31, 25.63], [-4.92, 3.44, 25.63], [-7.5, 3.89, 24.77], [-4.49, 0.85, 24.77], [-1.93, 0.39, 23.92], [-3.18, 3.12, 23.93], [-5.56, 4.8, 23.07], [-5.99, 2.37, 23.08], [-3.63, 0.66, 22.19], [-1.47, 2.8, 22.18], [-4.05, 3.25, 21.38], [-7.93, 1.49, 21.39], [-5.33, 0.98, 20.4], [-6.64, 3.77, 20.4], [-2.13, 4.09, 19.54], [-2.62, 1.67, 19.54], [-7.09, 1.48, 18.87], [-4.9, 3.27, 18.84], [-0.61, 2.67, 31.65], [-11.38, 2.07, 31.65], [-8.76, 1.61, 30.76], [-10.11, 4.35, 30.76], [-12.45, 6.02, 29.87], [-12.87, 3.59, 29.87], [-10.45, 1.91, 29.09], [-8.41, 4.05, 29.09], [-10.94, 4.5, 28.19], [-1.05, 0.24, 28.19], [-12.24, 2.22, 27.37], [0.26, 2.52, 27.37], [-9.0, 5.41, 26.5], [-9.43, 2.98, 26.5], [-0.18, 0.09, 25.63], [-11.8, 4.65, 25.63], [-0.62, 2.67, 24.77], [-11.37, 2.07, 24.77], [-8.81, 1.62, 23.93], [-10.06, 4.35, 23.92], [-12.44, 6.02, 23.06], [-12.87, 3.58, 23.05], [-10.51, 1.95, 22.18], [-8.36, 4.08, 22.19], [-10.92, 4.53, 21.35], [-1.07, 0.22, 21.35], [-12.17, 2.24, 20.37], [0.16, 2.5, 20.37], [-8.99, 5.54, 19.55], [-9.34, 3.08, 19.56], [0.62, 4.84, 18.81], [-11.83, 4.59, 18.82]], "largest_force_eV_per_A": 0.057}, "run_times": ["structure search with the learned potential PET-MAD and D3 (130 atoms): 202 s on 16 vCPUs (Intel Xeon).", "r²SCAN+rVV10 relaxation of a slab in our DFT code, 6 runs (64 to 130 atoms): 31 to 873 s each on 16 vCPUs (AMD EPYC, Intel Xeon).", "r²SCAN+rVV10 single point of a slab in our DFT code, 5 runs (64 to 130 atoms): 20 to 606 s each on 16 vCPUs (AMD EPYC, Intel Xeon)."]}